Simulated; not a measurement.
{"formula": "ScTiFe4", "space_group": "F-43m", "property": "surface energy and work function", "of": {"face": "(1 0 0)", "termination": "half a plane of Sc, with 2 Fe at 0.87 Å beneath it as cut"}, "method": {"name": "r²SCAN on a slab", "program": "dft", "known_error": "In our r²SCAN tests on four faces of Fe and Ni, work functions were 0.25 to 1.0 eV too low, and Fe's mean surface energy matched measurement; other magnets' are untested."}, "notes": ["The slab was started in the crystal's magnetic order, and no other was tried at the face.", "The surface stress is rough: in our test on one face of a metal, it went from 0.8 to 1.9 N/m with the mesh and the thickness.", "The moments are sizes, for each element's outermost atoms, however deep those lie. Each is within a sphere whose radius is about 0.4 of its atom's shortest bond, so a change in that bond at the face changes the value by that alone.", "The cut leaves half of one plane on each side, and a face that ends in a whole plane can have very different values.", "The cut breaks 24.9 Sc–Fe (2.88 Å), 16.6 Fe–Fe (2.46 Å), 16.6 Ti–Fe (2.88 Å) and 8.3 Sc–Ti (3.01 Å) bonds per nm², for the two new faces together.", "The slab is bare and stoichiometric. A learned potential (PET-OMat) chose its cut and starting positions, from which r²SCAN relaxed it. A reconstruction may have been missed, and no other thickness was tried.", "The remaining notes are on the crystal's structure and ground state.", "r²SCAN can give a metal moments that are too large, or that the real one lacks, and can choose the wrong order."], "values": {"surface_energy_J_per_m2": 2.43, "work_function_eV": 3.56, "tensile_surface_stress_averaged_over_directions_N_per_m": 1.7, "outer_atoms_move_out_from_slab_middle_A": {"Sc": -0.06}, "moment_within_spheres_of_topmost_atoms_μB": {"Sc": 0.57, "Fe": 2.89, "Ti": 1.43}, "their_moment_within_spheres_in_the_crystal_μB": {"Sc": 0.58, "Fe": 2.55, "Ti": 1.4}}, "structure": {"cell": {"a": 6.947}, "sites": [["Sc", "4a", 0, 0, 0], ["Ti", "4c", 0.25, 0.25, 0.25], ["Fe", "16e", 0.6251, 0.6251, 0.6251]], "relaxed_in": "r²SCAN", "starting_structure": "a calculated one from the Alexandria database", "slab": {"atoms": 36, "thickness_A": 10.4, "surface_cell": {"a": 6.95, "b": 6.95, "gamma": 90.0}}}, "ground_state": {"method": "r²SCAN", "program": "dft", "energy_above_hull_meV_per_atom": 0, "magnetic_order": "ferrimagnetic"}, "notes_on_the_results": {"notes": ["Another cut of this face gives 2.42 J/m², as the mean of its two sides."]}, "run_times": {"this_property": ["The learned potential PET-OMat, first guess at the structure, which DFT may not use (6 atoms): 12 s on 4 vCPUs (AMD EPYC).", "The learned potential PET-OMat, screening and relaxations of candidate slabs, 4 runs (at most 96 atoms): from 31 s (1 face) to 1.9 min (7 faces) on 16 vCPUs, summing to 3.7 min.", "r²SCAN relaxation in a fixed cell, 8 runs (spin-polarised, cell with vacuum): from 32 s (18 atoms, 64 k-points, 5 steps) to 8.7 min (60 atoms, 24 k-points, 5 steps) on 16 vCPUs, summing to 30 min.", "r²SCAN single point, 13 runs (spin-polarised): from 19 s (18 atoms, 121 k-points, cell with vacuum) to 7.5 min (36 atoms, 64 k-points, cell with vacuum) on 16 vCPUs, summing to 44 min.", "r²SCAN single point, 2 runs (6 atoms, spin-polarised): 3.3 min (2,057 k-points) and 3.5 min (2,299 k-points) on 4 vCPUs (Intel Xeon).", "Together these used 21 vCPU-hours.", "These runs were for 8 cuts of its faces together."]}}